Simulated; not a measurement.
{"formula": "K3Cd2OsO6", "space_group": "C2/m", "property": "refractive index and optical absorption", "method": {"name": "r²SCAN by independent particles, moved to HSE06's gap, without excitons, local fields, phonons or spin–orbit coupling", "program": "dft", "known_error": "We have no test on magnets, and in our tests on 54 other crystals with direct gaps over 1.2 eV, it missed the refractive index measured below the gap by 3% on average."}, "notes": ["In a magnet one shift for all transitions is crude, and those within an ion's own shell, which colour many such crystals, are missing. If p, d or f levels of Os form a band edge, spin–orbit coupling mixes them, which can brighten a weak or forbidden transition, though not one that parity forbids, and can shrink the spread between polarisations.", "Spin–orbit coupling, which is left out, may change the gap and this spectrum.", "The onsets share the error of HSE06's gap. In our one test on a magnet of a 4d or 5d metal HSE06's gap was about 2 eV wider than the measured one, and in 44 magnetic insulators of 3d metals it missed by 0.7 eV on average.", "The remaining notes are on the crystal's structure and ground state.", "The magnetic orders were compared without spin–orbit coupling, which is strong on Os, and can change which is lowest.", "r²SCAN can choose the wrong magnetic order, or give one to a crystal that really has none."], "caution": "The crystal's structure or ground state is in some doubt; see the notes after the results.", "structure": {"cell": {"a": 5.805, "b": 10.032, "c": 6.262, "beta": 108.04}, "sites": [["K", "2a", 0, 0, 0], ["K", "4g", 0, 0.326, 0], ["Cd", "4h", 0, 0.1658, 0.5], ["Os", "2d", 0, 0.5, 0.5], ["O", "4i", 0.2764, 0, 0.6871], ["O", "8j", 0.2051, 0.3562, 0.6835]], "relaxed_in": "r²SCAN", "starting_structure": "a calculated one from the Alexandria database"}, "values": {"refractive_index_at_long_wavelengths": 2.12, "electronic_permittivity": 4.5, "refractive_index_at_589_nm": 2.31, "refractive_index_at_589_nm_by_polarisation": {"perpendicular to the ab plane": 2.0, "along a": 2.33, "along b": 2.55}, "birefringence_at_long_wavelengths": 0.314, "birefringence_at_589_nm": 0.553, "abbe_number": null, "onset_of_direct_absorption_at_1_per_μm_eV": 2.56, "onset_above_band_gap_eV": 0.19, "onset_of_direct_absorption_at_10_per_μm_eV": 2.73, "direct_absorption_at_589_nm_per_μm": 0, "efficiency_of_an_ideal_solar_cell_0.5_μm_thick_by_direct_absorption_percent": 11.3}, "ground_state": {"method": "r²SCAN", "program": "dft", "energy_above_hull_meV_per_atom": 8, "magnetic_order": "antiferromagnetic"}, "notes_on_the_results": {"notes": ["Every transition is moved up by 1.19 eV, which makes the least direct gap 2.45 eV, as in HSE06. The band gap in HSE06 is 2.37 eV, and without phonons nothing is absorbed between the two.", "The transition across r²SCAN's least direct gap is weak: its Kane energy 2|p|²/m is 0.02 eV, as a mean over polarisations. No transition at that point up to 3.0 eV higher has a mean Kane energy of 1 eV.", "Some polarisation reaches 1 per μm at 2.45 eV, and at 2.96 eV all of them do, a spread of 0.50 eV. The first polarisation lies along a and the last nearly perpendicular to the ab plane, 87° apart. In between, the strongest absorption falls back to 0.99 per μm, at 2.54 eV.", "Up to 9 eV, the mean ε₂, smoothed by 0.1 eV, has peaks of 3.8 at 2.9 eV, 3.0 at 4.7 eV and 5.1 at 8.2 eV.", "The mean index rises by 0.3920 from 656 to 486 nm, for an Abbe number of 3.3, which doesn't count, since the crystal absorbs at or near those wavelengths.", "Sunlight (AM1.5G) offers 7.8 mA/cm² above the band gap of 2.37 eV, of which a film 500 nm thick on a mirror, with no reflection at its front, absorbs 5.9 by direct transitions. With only the radiative loss of a perfect absorber with that gap, a film's efficiency would be 11.3%.", "The remaining notes are on the crystal's structure and ground state.", "A non-collinear magnetic order, of which none was calculated, is likely to be lower.", "Without a U, the gap in r²SCAN of a compound with moments on an open d shell can be several times too narrow."]}, "run_times": {"this_property": ["HSE06 single point with band energies (24 atoms, 24 k-points, bands at 8 k-points, spin-polarised): 75 s on 16 vCPUs (Intel Xeon).", "r²SCAN single point with independent-particle optics (24 atoms, 120 k-points, 60-point k-mesh for the optics, 203 bands, k·p interpolation between the k-points, spin-polarised): 2.1 min on 16 vCPUs (Intel Xeon).", "r²SCAN single point with independent-particle optics (24 atoms, 120 k-points, 1 k-point for the optics, 42 empty bands, spin-polarised): 72 s on 16 vCPUs (Intel Xeon).", "Together these used 73 vCPU-minutes."]}}